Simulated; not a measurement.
{"formula": "BaSrAs3", "space_group": "Cmmm", "property": "Bader charges", "method": {"name": "r²SCAN+rVV10, with Bader's analysis of the density", "program": "our DFT code", "known_error": "In our tests on over 100 crystals, our DFT code's and VASP's mean charges of an element differed by 0.01 e in the median, and by about 0.3 e at most, in perchlorates, where our DFT code's match a calculation with all the electrons."}, "notes": ["Sites are numbered by element in the order of the structure's list, and are given only where an element's atoms differ by 0.05 e or more.", "A Bader charge is not an oxidation state: in a salt it's usually smaller, and in an alloy it also counts how the atoms share the space.", "Our own script averages the atoms' charges, and gives any maximum of the density on a bond between two like atoms of a non-metal or metalloid to those atoms.", "Electrons between the atoms, as in an electride, count as an atom's unless the density has a maximum there."], "structure": {"cell": {"a": 8.603, "b": 14.51, "c": 4.571}, "sites": [["Ba", "2a", 0, 0, 0], ["Ba", "2b", 0.5, 0, 0], ["Sr", "4e", 0.25, 0.25, 0], ["As", "4j", 0, 0.19, 0.5], ["As", "8q", 0.2485, 0.407, 0.5]], "relaxed_in": "r²SCAN+rVV10", "starting_structure": "a calculated one from the Alexandria database"}, "values": {"mean_charges_e": {"Ba": 1.3, "Sr": 1.4, "As": -0.9}, "charges_of_unlike_sites_e": {"As1": -0.83, "As2": -0.94}, "mean_basin_volumes_Å3": {"Ba": 27.5, "Sr": 20.2, "As": 31.7}}, "ground_state": {"method": "r²SCAN+rVV10", "program": "our DFT code", "energy_above_hull_meV_per_atom": 115, "magnetic_order": "none"}, "run_times": {"this_property": ["Our DFT code, r²SCAN+rVV10 single point with Bader charges (10 atoms, 324 k-points): 27 s on 16 vCPUs (Intel Xeon)."]}}